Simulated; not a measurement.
{"formula": "BaYbCdSbP", "space_group": "Cmc2_1", "property": "electric field gradients and quadrupole couplings", "method": {"name": "r²SCAN+rVV10", "program": "dft", "known_error": "In our tests on 74 crystals, 83 quadrupole couplings of various elements lay typically 10% from the measured ones, and within 25% four times in five, though small ones can be far off."}, "notes": ["The gradients are for atoms at rest. Vzz is the tensor's principal value of largest size. A coupling is the size of eQVzz/h, for the isotope's tabulated quadrupole moment Q (Stone, IAEA, INDC(NDS)-0833, 2021).", "Spin–orbit coupling is left out, which can move the gradients at and beside Yb and Sb. In our tests it moved some heavy elements' by next to nothing, and Bi's in Bi₂Se₃ by over half.", "The remaining notes are on the crystal's structure and ground state.", "r²SCAN binds trivalent Yb too weakly, by about 0.6 eV for each Yb atom beyond its usual error, and divalent YbCl₂ by 0.4, in our tests against measurement."], "caution": "Some of these results are doubtful; see the notes after them.", "structure": {"cell": {"a": 4.421, "b": 18.488, "c": 7.07}, "sites": [["Ba", "4a", 0, 0.1864, 0], ["Yb", "4a", 0, 0.0204, 0.2928], ["Cd", "4a", 0, 0.4099, 0.1348], ["Sb", "4a", 0, 0.1676, 0.5035], ["P", "4a", 0, 0.4509, 0.5061]], "relaxed_in": "r²SCAN+rVV10", "starting_structure": "a calculated one from the Open Quantum Materials Database"}, "values": {"sites": {"Ba": {"Vzz_1e21_V_per_m2": 3.37, "asymmetry": 0.38, "isotope": "137Ba", "quadrupole_coupling_size_MHz": 19.2, "highest_NQR_line_MHz": 9.85}, "Yb": {"Vzz_1e21_V_per_m2": null}, "Cd": {"Vzz_1e21_V_per_m2": 6.01, "asymmetry": 0.47}, "Sb": {"Vzz_1e21_V_per_m2": -17.4, "asymmetry": 0.13, "Vzz_axis": "at 87° to its shortest bond (to Cd)", "isotope": "121Sb", "quadrupole_coupling_size_MHz": 229, "highest_NQR_line_MHz": 68.3}, "P": {"Vzz_1e21_V_per_m2": 5.19, "asymmetry": 0.17}}}, "ground_state": {"method": "r²SCAN+rVV10", "program": "dft", "energy_above_hull_meV_per_atom": 44, "magnetic_order": "none"}, "notes_on_the_results": {"notes": ["In 10²¹ V/m², Vzz comes out as +8.11 (asymmetry 0.57) at Yb. That isn't given as a value, since the f shell may be partly filled, and this calculation can't be relied on for which of its orbitals are filled.", "Among the atoms of Sb, Vzz lies along 2 different directions.", "By Löwdin's projections, Sb's p orbital along the axis of Vzz holds 1.43 electrons, and the two across it 1.33 each on average. These counts move charge from anions to cations, so they compare only between sites with like neighbours, and to about 0.03 electron. In our tests an imbalance of under 0.2 electron followed the gradient poorly.", "At Ba, Cd and P, a coarser mesh of k-points may change the gradient by up to a quarter, or by 0.04 × 10²¹ V/m² where it is small.", "The remaining notes are on the crystal's structure and ground state.", "r²SCAN puts ytterbium's filled 4f states too high, which often closes a gap. In that functional the crystal's electrons nearly fill whole bands, so the real one may well be a semiconductor.", "Spin–orbit coupling takes the ground state's density of states at the Fermi level from 0.18 to 2.98 per eV per atom. So large a change may come from a sharp peak, and is then unreliable."]}, "run_times": {"this_property": ["r²SCAN+rVV10 single point with electric field gradients, 2 runs (10 atoms): 38 s (756 k-points) and 2.5 min (1,600 k-points) on 16 vCPUs.", "r²SCAN+rVV10 single point (10 atoms, 360 k-points): 26 s on 16 vCPUs (AMD EPYC).", "Together these used 58 vCPU-minutes."]}}